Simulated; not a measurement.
{"formula": "YbCuSb2", "space_group": "P4/nmm", "property": "Mössbauer parameters", "of": {"nucleus": "121Sb"}, "method": {"name": "r²SCAN", "program": "dft", "known_error": "In our tests its isomer shifts missed 16 measured ones by 0.5 mm/s on average, and its quadrupole couplings missed 83 measured ones of various elements, three of them Sb's, by 10% in the median."}, "notes": ["The parameters are for atoms at rest. Velocities are for the γ ray of 37.13 keV. The coupling is eQVzz, for the ground level's tabulated quadrupole moment Q of −543 mb (Stone, IAEA, INDC(NDS)-0833, 2021). A site's number counts its element's sites in the structure's order.", "The isomer shift is against InSb, from the density at the nucleus by a straight line that is fitted to the measured shifts of 16 sites. In our tests that line put InSb itself at +0.47 mm/s, and not at zero. How well it ranks similar crystals hasn't been tested.", "Spin–orbit coupling is left out, which can move the gradients at and beside Yb and Sb. In our tests it moved some heavy elements' by next to nothing, and Bi's in Bi₂Se₃ by over half.", "The remaining notes are on the crystal's structure and ground state.", "r²SCAN binds trivalent Yb too weakly, by about 0.6 eV for each Yb atom beyond its usual error, and divalent YbCl₂ by 0.4, in our tests against measurement. It also puts Yb's filled 4f levels too high, which narrows the gap of a compound of divalent Yb or closes it."], "caution": "The crystal's structure or ground state is in some doubt; see the notes after the results.", "structure": {"origin_choice": 2, "cell": {"a": 4.324, "c": 9.747}, "sites": [["Yb", "2c", 0.25, 0.25, 0.2443], ["Cu", "2a", 0.75, 0.25, 0], ["Sb", "2b", 0.75, 0.25, 0.5], ["Sb", "2c", 0.25, 0.25, 0.8475]], "relaxed_in": "r²SCAN", "starting_structure": "a calculated one from the Materials Project"}, "values": {"sites": {"Sb1": {"isomer_shift_mm_per_s": -1.35, "quadrupole_coupling_mm_per_s": 15.92, "Vzz_1e21_V_per_m2": -36.3, "asymmetry": 0, "Vzz_axis": "along c"}, "Sb2": {"isomer_shift_mm_per_s": 0.91, "quadrupole_coupling_mm_per_s": -4.6, "Vzz_1e21_V_per_m2": 10.5, "asymmetry": 0, "Vzz_axis": "along c"}}, "mean_isomer_shift_mm_per_s": -0.22}, "ground_state": {"method": "r²SCAN", "program": "dft", "energy_above_hull_meV_per_atom": 0, "magnetic_order": "none"}, "notes_on_the_results": {"notes": ["By Löwdin's projections, Sb1's valence shell holds 1.58 s and 3.31 p electrons, of which the p orbital along the axis of Vzz holds 1.35 electrons, and the two across it 0.98 each on average; Sb2's valence shell holds 1.48 s and 3.78 p electrons, of which the p orbital along the axis of Vzz holds 1.19 electrons, and the two across it 1.29 each on average. These counts move charge from anions to cations, so they compare only between sites with like neighbours, and to about 0.03 electron. In our tests such counts followed large changes of a gradient, but not always those of about 10%. In a few test crystals an s electron was worth about −19 mm/s of shift, and a p electron +1.", "The remaining notes are on the crystal's structure and ground state.", "Spin–orbit coupling takes the ground state's density of states at the Fermi level from 0.60 to 1.05 per eV per atom. So large a change may come from a sharp peak, and is then unreliable."]}, "run_times": {"this_property": ["r²SCAN single point with electric field gradients (8 atoms, 2,250 k-points): 27 s on 16 vCPUs (AMD EPYC).", "r²SCAN single point with electric field gradients (8 atoms, 1,024 k-points): 43 s on 4 vCPUs (AMD EPYC).", "r²SCAN single point (8 atoms, 486 k-points): 39 s on 4 vCPUs (AMD EPYC).", "Together these used 13 vCPU-minutes."]}}